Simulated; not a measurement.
{"formula": "Zr3CTe", "space_group": "Cmcm", "property": "orbital make-up of the electronic states", "method": {"name": "r²SCAN, with Löwdin's projections of the states", "program": "our DFT code", "known_error": "In our tests on 61 crystals, our DFT code and VASP agreed within 0.05 eV on a centre and 1 point on a share nine times in ten, but another choice of orbitals often changes a share by 10 to 60% of itself, and typically moves a centre by 0.1 eV, or by 0.3 for an early metal's d and 0.7 for a metal's p."}, "notes": ["Our DFT code projects the states on free atoms' orbitals, made orthogonal by Löwdin's method, and our own script averages over energy, so counts and shares are approximate.", "A shell's centre is the mean energy of the middle 80% of its filled states, over all its element's atoms, and its marks are the means around their 10% and 90% points. Its count includes its share of the bonds, so a formally empty shell has one too.", "Energies are from the Fermi level, and states are counted down to −17 eV. A shell may have gaps between its marks, so its centre is a mean and needn't be a level. Weight in a distant band can pull a mark far out, and the centre too.", "Densities of states are of both spins, and are converged to about 5%, except beside narrow peaks and in dips. Those at the Fermi level are averaged over about 0.1 eV, so beside a steep edge they take in its tail.", "The rest of the states lies in shells that aren't named, such as most elements' outer s, or in no orbital, as between the atoms. Most metals' empty p shells aren't projected on, so their neighbours' counts and shares take in part of that weight.", "These states are calculated without spin–orbit coupling, which would split Te 5p."], "structure": {"cell": {"a": 3.551, "b": 11.913, "c": 8.917}, "sites": [["Zr", "4c", 0, 0.0478, 0.25], ["Zr", "8f", 0, 0.377, 0.0503], ["C", "4a", 0, 0, 0], ["Te", "4c", 0, 0.7432, 0.25]], "relaxed_in": "r²SCAN", "starting_structure": "a calculated one from the Alexandria database"}, "values": {"filled_shells": {"Zr 4d": {"electrons_per_atom": 3.1, "centre_eV": -2.53, "lower_mark_eV": null, "upper_mark_eV": -0.6}, "C 2p": {"electrons_per_atom": 3.3, "centre_eV": -3.42, "lower_mark_eV": -4.6, "upper_mark_eV": -2.4}, "Te 5s": {"electrons_per_atom": 1.6, "centre_eV": -13.23, "lower_mark_eV": -13.7, "upper_mark_eV": -11.2}, "Te 5p": {"electrons_per_atom": 4.2, "centre_eV": -5.08, "lower_mark_eV": null, "upper_mark_eV": -2.9}}, "states_at_the_fermi_level_per_eV_per_atom": 0.29, "mean_states_per_eV_per_atom_in_ranges_from_the_fermi_level": {"−1.5 to 0 eV": 0.55, "−0.3 to 0 eV": 0.32, "0 to 0.3 eV": 0.46, "0 to 1.5 eV": 0.64}, "shares_at_the_fermi_level_percent": {"Zr 4d": 83, "C 2p": 4, "Te 5p": 4, "Te 5s": 1, "the rest": 8}, "states_at_the_fermi_level_per_eV_per_atom_of_its_element": {"Zr 4d": 0.4, "C 2p": 0.063, "Te 5s": 0.009, "Te 5p": 0.058}}, "ground_state": {"method": "r²SCAN", "program": "our DFT code", "energy_above_hull_meV_per_atom": 0, "magnetic_order": "none"}, "notes_on_the_results": {"notes": ["Part of Zr 4d lies far down, among the s bands, which pull its lower mark down to −7.2 eV, so that isn't given as a value.", "Part of Te 5p lies far down, among the s bands, which pull its lower mark down to −6.4 eV, so that isn't given as a value.", "Within 1.5 eV of the Fermi level the density of states, per eV and atom and averaged over about 0.1 eV, is highest (0.99) at −1.30 eV. It stays above half of that from −1.93 to −1.07 eV, which reaches beyond those 1.5 eV. Within 1.5 eV of the Fermi level it is lowest (0.29) at −0.05 eV."]}, "run_times": {"this_property": ["Our DFT code, r²SCAN single point with density of states (10 atoms, 400 k-points, 2,888-point k-mesh for the density of states): 35 s on 16 vCPUs (AMD EPYC)."]}}